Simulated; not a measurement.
{"formula": "Ni2RhZn2", "space_group": "C2/m", "property": "Bader charges", "method": {"name": "r²SCAN, with Bader's analysis of the density", "program": "our DFT code", "known_error": "In our tests on over 100 crystals, our DFT code's and VASP's mean charges of an element differed by 0.01 e in the median, and by about 0.3 e at most, in perchlorates, where our DFT code's match a calculation with all the electrons."}, "notes": ["A Bader charge is not an oxidation state: in a salt it's usually smaller, and in an alloy it also counts how the atoms share the space.", "Our own script averages the atoms' charges, and gives any maximum of the density on a bond between two like atoms of a non-metal or metalloid to those atoms.", "Electrons between the atoms, as in an electride, count as an atom's unless the density has a maximum there."], "structure": {"cell": {"a": 8.048, "b": 3.699, "c": 5.724, "beta": 134.48}, "sites": [["Ni", "4i", 0.1958, 0, 0.5934], ["Rh", "2a", 0, 0, 0], ["Zn", "4i", 0.4086, 0, 0.2078]], "relaxed_in": "r²SCAN", "starting_structure": "a calculated one from the Alexandria database"}, "values": {"mean_charges_e": {"Ni": -0.07, "Rh": -0.52, "Zn": 0.33}, "mean_basin_volumes_Å3": {"Ni": 11.5, "Rh": 15.8, "Zn": 11.0}}, "ground_state": {"method": "r²SCAN", "program": "our DFT code", "energy_above_hull_meV_per_atom": 117, "magnetic_order": "none"}, "run_times": {"this_property": ["Our DFT code, r²SCAN single point with Bader charges (5 atoms, 1,440 k-points): 48 s on 4 vCPUs (Intel Xeon)."]}}